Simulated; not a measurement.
{"formula": "Ag2MgGaS4", "space_group": "I-4", "property": "electric field gradients and quadrupole couplings", "method": {"name": "r²SCAN", "program": "dft", "known_error": "In our tests on 74 crystals, none a known magnet or with a U, 83 quadrupole couplings lay typically 10% from the measured ones, but small ones can be far off, and in four salts with nearly degenerate d orbitals Fe's Mössbauer splittings were mostly 1.6 to 3 times too large."}, "notes": ["The gradients are for atoms at rest. Vzz is the tensor's principal value of largest size. A coupling is the size of eQVzz/h, for the isotope's tabulated quadrupole moment Q (Stone, IAEA, INDC(NDS)-0833, 2021). A site's number counts its element's sites in the structure's order.", "The gradients are those of the magnetic state, whose order, uneven filling of the orbitals or slight distortion can give a site a gradient or an asymmetry that the structure's symmetry forbids. Where it makes a site's atoms differ, the largest is given. An NQR line leaves out the hyperfine field of that order, which would split it."], "caution": "Some of these results are doubtful; see the notes after them.", "structure": {"cell": {"a": 5.734, "c": 10.816}, "sites": [["Ag", "2a", 0, 0, 0], ["Ag", "2c", 0, 0.5, 0.25], ["Mg", "2b", 0, 0, 0.5], ["Ga", "2d", 0, 0.5, 0.75], ["S", "8g", 0.227, 0.2637, 0.6308]], "relaxed_in": "r²SCAN", "starting_structure": "a calculated one from the Alexandria database"}, "values": {"sites": {"Ag1": {"Vzz_1e21_V_per_m2": -1.69, "asymmetry": 0.0}, "Ag2": {"Vzz_1e21_V_per_m2": 1.95, "asymmetry": 0.0}, "Mg": {"Vzz_1e21_V_per_m2": -0.22, "asymmetry": 0.0, "isotope": "25Mg", "quadrupole_coupling_size_MHz": 1.08, "highest_NQR_line_MHz": 0.325}, "Ga": {"Vzz_1e21_V_per_m2": 0.28, "asymmetry": 0.0, "Vzz_axis": "along c", "isotope": "69Ga", "quadrupole_coupling_size_MHz": 1.14, "highest_NQR_line_MHz": 0.57}, "S": {"Vzz_1e21_V_per_m2": -6.11, "asymmetry": 0.92, "isotope": "33S", "quadrupole_coupling_size_MHz": 10.3, "highest_NQR_line_MHz": 5.81}}}, "ground_state": {"method": "r²SCAN", "program": "dft", "energy_above_hull_meV_per_atom": 89, "magnetic_order": "ferromagnetic", "kind_of_order_is_decided_in_this_method": false}, "notes_on_the_results": {"notes": ["By Löwdin's projections, Ga's p orbital along the axis of Vzz holds 0.57 electrons, and the two across it 0.57 each on average. These counts move charge from anions to cations, so they compare only between sites with like neighbours, and to about 0.03 electron. In our tests an imbalance of under 0.2 electron followed the gradient poorly.", "At Ag1, Ag2, Mg and S, a coarser mesh of k-points may change the gradient by up to a quarter, or by 0.04 × 10²¹ V/m² where it is small.", "Where the asymmetry is near 1, Vzz's sign and axis say little.", "The remaining notes are on the crystal's structure and ground state.", "The magnetic order is undecided, since the lowest states are too close to rank with confidence. DFT often gives a metal weak moments that the real one lacks, so this one's may not be real."]}, "run_times": {"this_property": ["r²SCAN single point with electric field gradients, 2 runs (8 atoms, spin-polarised): 46 s (1,024 k-points) and 1.8 min (2,304 k-points) on 16 vCPUs (AMD EPYC).", "r²SCAN single point (8 atoms, 576 k-points, spin-polarised): 37 s on 16 vCPUs (AMD EPYC).", "Together these used 51 vCPU-minutes."]}}